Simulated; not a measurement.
{"series": "Ions by the loss of X from TaClX2, in the gas", "what_changes": "the ligand X", "about": "These values are gathered from the members' own records, and the series may have further members that aren't given here. A pair of members is compared in the methods that have both. The methods disagree on it if two put it in opposite orders, each by more than any stated margin, and it's otherwise too close to tell if one is within that margin. Signs are counted likewise. A percentage is null where the mean size is within the margin. Agreement between methods doesn't show that they're right.", "quantities": [{"quantity": "the threshold at 0 K of dissociative attachment, with the electron on what is lost, in eV", "methods_and_checks": ["A threshold is the least energy that an electron has to bring for the parts at rest, with no barrier or resonance calculated, and a negative one means that the step gives out energy. Single points in PySCF, in a triple-zeta basis with diffuse functions (quadruple zeta for CCSD(T)), on ωB97X-D3(BJ) structures, with a shared spin–orbit shift and, unless the value is vertical, zero-point energy. A member may never have been made. Each ion has the lowest form that any start reached. Other isomers weren't searched for, and may lie lower. Thresholds of attachment aren't checked against measurements."], "members": [{"member": "e⁻ + TaH2Cl → TaHCl + H⁻ (X = H)", "note": "The doublet of TaHCl lies too close to its quartet to be sure of its spin.", "ωB97M-V": 2.51, "PBE0-D3(BJ)": 2.54, "r²SCAN-D4": 2.52, "B2GP-PLYP-D3(BJ)": 2.68, "CCSD(T)": 2.5}, {"member": "e⁻ + TaClBr2 → TaClBr + Br⁻ (X = Br)", "note": "The methods disagree on the spin of TaClBr2: the singlet is lower in ωB97M-V, by up to 0.02 eV. The relaxed TaClBr2 is taken as the triplet in every method. The methods disagree on the spin of TaClBr: the doublet is lower in ωB97M-V, by up to 0.02 eV. The relaxed TaClBr is taken as the quartet in every method.", "ωB97M-V": 0.82, "PBE0-D3(BJ)": 0.81, "r²SCAN-D4": 0.84, "B2GP-PLYP-D3(BJ)": 0.9, "CCSD(T)": 0.73}], "agreement": {"margin": 0.05, "all methods": {"on_each_member's_sign": {"agree": 2, "disagree": 0}, "on_each_pair's_order": {"agree": 1, "disagree": 0}}, "PBE0-D3(BJ) against ωB97M-V": {"on_each_member's_sign": {"agree": 2, "disagree": 0}, "on_each_pair's_order": {"agree": 1, "disagree": 0}, "mean_difference": 0.01, "mean_absolute_difference_as_percent_of_the_mean_size": 1.2, "mean_absolute_difference_in_changes_between_members_as_percent_of_their_mean_size": 2.4}, "r²SCAN-D4 against ωB97M-V": {"on_each_member's_sign": {"agree": 2, "disagree": 0}, "on_each_pair's_order": {"agree": 1, "disagree": 0}, "mean_difference": 0.015, "mean_absolute_difference_as_percent_of_the_mean_size": 0.9, "mean_absolute_difference_in_changes_between_members_as_percent_of_their_mean_size": 0.6}, "B2GP-PLYP-D3(BJ) against ωB97M-V": {"on_each_member's_sign": {"agree": 2, "disagree": 0}, "on_each_pair's_order": {"agree": 1, "disagree": 0}, "mean_difference": 0.125, "mean_absolute_difference_as_percent_of_the_mean_size": 7.5, "mean_absolute_difference_in_changes_between_members_as_percent_of_their_mean_size": 5.3}, "CCSD(T) against ωB97M-V": {"on_each_member's_sign": {"agree": 2, "disagree": 0}, "on_each_pair's_order": {"agree": 1, "disagree": 0}, "mean_difference": -0.05, "mean_absolute_difference_as_percent_of_the_mean_size": 3.0, "mean_absolute_difference_in_changes_between_members_as_percent_of_their_mean_size": 4.7}}}, {"quantity": "the threshold at 0 K of dissociative ionisation, in eV", "methods_and_checks": ["A threshold is the least energy that an electron has to bring for the parts at rest, with no barrier or resonance calculated, and a negative one means that the step gives out energy. Single points in PySCF, in a triple-zeta basis with diffuse functions (quadruple zeta for CCSD(T)), on ωB97X-D3(BJ) structures, with a shared spin–orbit shift and, unless the value is vertical, zero-point energy. A member may never have been made. Each ion has the lowest form that any start reached. Other isomers weren't searched for, and may lie lower. The check that follows covers only the members that are marked as within it. On 16 measured thresholds of dissociative ionisation (of halomethanes, three hydrides and three carbonyls), ωB97M-V is off by a mean of 0.25 eV (2.1%), which passes the limit of 3% that was set beforehand, as do its trends."], "members": [{"member": "e⁻ + TaH2Cl → TaHCl⁺ + H + 2 e⁻ (X = H)", "ωB97M-V": 10.71, "PBE0-D3(BJ)": 10.6, "r²SCAN-D4": 10.65, "B2GP-PLYP-D3(BJ)": 10.59, "CCSD(T)": 10.7}, {"member": "e⁻ + TaClBr2 → TaClBr⁺ + Br + 2 e⁻ (X = Br)", "note": "The methods disagree on the spin of TaClBr2: the singlet is lower in ωB97M-V, by up to 0.02 eV. The relaxed TaClBr2 is taken as the triplet in every method.", "ωB97M-V": 11.69, "PBE0-D3(BJ)": 11.74, "r²SCAN-D4": 11.77, "B2GP-PLYP-D3(BJ)": 11.74, "CCSD(T)": 11.73}], "agreement": {"margin": 0.05, "all methods": {"on_each_member's_sign": {"agree": 2, "disagree": 0}, "on_each_pair's_order": {"agree": 1, "disagree": 0}}, "PBE0-D3(BJ) against ωB97M-V": {"on_each_member's_sign": {"agree": 2, "disagree": 0}, "on_each_pair's_order": {"agree": 1, "disagree": 0}, "mean_difference": -0.03, "mean_absolute_difference_as_percent_of_the_mean_size": 0.7, "mean_absolute_difference_in_changes_between_members_as_percent_of_their_mean_size": 16.3}, "r²SCAN-D4 against ωB97M-V": {"on_each_member's_sign": {"agree": 2, "disagree": 0}, "on_each_pair's_order": {"agree": 1, "disagree": 0}, "mean_difference": 0.01, "mean_absolute_difference_as_percent_of_the_mean_size": 0.6, "mean_absolute_difference_in_changes_between_members_as_percent_of_their_mean_size": 14.3}, "B2GP-PLYP-D3(BJ) against ωB97M-V": {"on_each_member's_sign": {"agree": 2, "disagree": 0}, "on_each_pair's_order": {"agree": 1, "disagree": 0}, "mean_difference": -0.035, "mean_absolute_difference_as_percent_of_the_mean_size": 0.8, "mean_absolute_difference_in_changes_between_members_as_percent_of_their_mean_size": 17.3}, "CCSD(T) against ωB97M-V": {"on_each_member's_sign": {"agree": 2, "disagree": 0}, "on_each_pair's_order": {"agree": 1, "disagree": 0}, "mean_difference": 0.015, "mean_absolute_difference_as_percent_of_the_mean_size": 0.2, "mean_absolute_difference_in_changes_between_members_as_percent_of_their_mean_size": 5.1}}}, {"quantity": "the threshold at 0 K of dissociative attachment, with the electron on what remains, in eV", "methods_and_checks": ["A threshold is the least energy that an electron has to bring for the parts at rest, with no barrier or resonance calculated, and a negative one means that the step gives out energy. Single points in PySCF, in a triple-zeta basis with diffuse functions (quadruple zeta for CCSD(T)), on ωB97X-D3(BJ) structures, with a shared spin–orbit shift and, unless the value is vertical, zero-point energy. A member may never have been made. Each ion has the lowest form that any start reached. Other isomers weren't searched for, and may lie lower. Thresholds of attachment aren't checked against measurements."], "members": [{"member": "e⁻ + TaH2Cl → TaHCl⁻ + H (X = H)", "note": "The methods disagree on the spin of TaHCl⁻: the quintet is lower in PBE0-D3(BJ) and r²SCAN-D4, by up to 0.13 eV. The relaxed TaHCl⁻ is taken as the triplet in every method.", "ωB97M-V": 1.8, "PBE0-D3(BJ)": 1.95, "r²SCAN-D4": 2.11, "B2GP-PLYP-D3(BJ)": 1.8, "CCSD(T)": 1.76}, {"member": "e⁻ + TaClBr2 → TaClBr⁻ + Br (X = Br)", "note": "The methods disagree on the spin of TaClBr2: the singlet is lower in ωB97M-V, by up to 0.02 eV. The relaxed TaClBr2 is taken as the triplet in every method. The methods disagree on the spin of TaClBr⁻: the singlet is lower in r²SCAN-D4, by up to 0.09 eV. The relaxed TaClBr⁻ is taken as the triplet in every method.", "ωB97M-V": 2.31, "PBE0-D3(BJ)": 2.7, "r²SCAN-D4": 2.93, "B2GP-PLYP-D3(BJ)": 2.55, "CCSD(T)": 2.36}], "agreement": {"margin": 0.05, "all methods": {"on_each_member's_sign": {"agree": 2, "disagree": 0}, "on_each_pair's_order": {"agree": 1, "disagree": 0}}, "PBE0-D3(BJ) against ωB97M-V": {"on_each_member's_sign": {"agree": 2, "disagree": 0}, "on_each_pair's_order": {"agree": 1, "disagree": 0}, "mean_difference": 0.27, "mean_absolute_difference_as_percent_of_the_mean_size": 13.1, "mean_absolute_difference_in_changes_between_members_as_percent_of_their_mean_size": 47.1}, "r²SCAN-D4 against ωB97M-V": {"on_each_member's_sign": {"agree": 2, "disagree": 0}, "on_each_pair's_order": {"agree": 1, "disagree": 0}, "mean_difference": 0.465, "mean_absolute_difference_as_percent_of_the_mean_size": 22.6, "mean_absolute_difference_in_changes_between_members_as_percent_of_their_mean_size": 60.8}, "B2GP-PLYP-D3(BJ) against ωB97M-V": {"on_each_member's_sign": {"agree": 2, "disagree": 0}, "on_each_pair's_order": {"agree": 1, "disagree": 0}, "mean_difference": 0.12, "mean_absolute_difference_as_percent_of_the_mean_size": 5.8, "mean_absolute_difference_in_changes_between_members_as_percent_of_their_mean_size": 47.1}, "CCSD(T) against ωB97M-V": {"on_each_member's_sign": {"agree": 2, "disagree": 0}, "on_each_pair's_order": {"agree": 1, "disagree": 0}, "mean_difference": 0.005, "mean_absolute_difference_as_percent_of_the_mean_size": 2.2, "mean_absolute_difference_in_changes_between_members_as_percent_of_their_mean_size": 17.6}}}]}